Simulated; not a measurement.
{"formula": "Cu2InCrO4", "space_group": "P-3m1", "property": "band gap and magnetic moments under pressure", "method": {"name": "r²SCAN+U (U = 1 eV on Cr), from cells of slightly less and more volume with the shape and atoms relaxed, at 0 K", "program": "dft", "known_error": "In our tests of r²SCAN on nine mostly stiff crystals without moments, the gap's dE/d ln V was on average 1.0 eV from the measured one and its dE/dP 7 meV per GPa, though a soft crystal's error per GPa can be many times that, and those tests say nothing of a magnet's slopes."}, "notes": ["The remaining notes are on the crystal's structure and ground state.", "r²SCAN binds monovalent Cu in oxides too weakly against divalent Cu and the metal, by about 0.1 eV for each Cu atom in our test against measurement. So it makes Cu₂O unstable against CuO and Cu, though the real one is stable.", "In our tests on oxides, the gap in r²SCAN with a U missed measured ones by 0.5 eV on average, and was about as often too wide as too narrow.", "r²SCAN+U can choose the wrong magnetic order, or give one to a crystal that really has none."], "caution": "The crystal's structure or ground state is in some doubt; see the notes after the results.", "values": {"gap_slope_with_pressure_meV_per_GPa": 13.7, "gap_slope_with_log_volume_eV": -2.0, "least_direct_gap_slope_with_log_volume_eV": -3.49, "log_moment_slope_with_log_volume": 0.37, "hydrostatic_bulk_modulus_GPa": 146}, "structure": {"cell": {"a": 3.148, "c": 11.464}, "sites": [["Cu", "2d", "1/3", "2/3", 0.2597], ["In", "1a", 0, 0, 0], ["Cr", "1b", 0, 0, 0.5], ["O", "2d", "1/3", "2/3", 0.0993], ["O", "2d", "1/3", "2/3", 0.4186]], "relaxed_in": "r²SCAN+U (U = 1 eV on Cr)", "starting_structure": "a calculated one from the Open Quantum Materials Database"}, "ground_state": {"method": "r²SCAN+U", "program": "dft", "energy_above_hull_meV_per_atom": 56, "band_gap_eV": 1.03, "magnetic_order": "ferromagnetic", "kind_of_order_is_decided_in_this_method": false}, "notes_on_the_results": {"notes": ["With 2% less and more volume (steps of 0.02 in ln V), and the shape and atoms relaxed, in the same magnetic order, the pressure changes by +3.05 and −2.81 GPa, which is a bulk modulus of 146 GPa. Each 1% of volume changes a by 0.45% and c by 0.10%.", "The r²SCAN+U gap changes by +39 meV when squeezed and by −41 meV when stretched, so dE/d ln V is −2.00 eV and dE/dP is 13.7 meV per GPa.", "The least direct gap changes by +69 meV when squeezed and by −70 meV when stretched, so its dE/d ln V is −3.49 eV and its dE/dP is 23.8 meV per GPa.", "The integral of the spin density's size, which is 0.40 μB per atom, changes by −0.71% when squeezed and by +0.76% when stretched, so d ln m/d ln V is 0.37. The net moment doesn't change.", "The remaining notes are on the crystal's structure and ground state.", "The magnetic order is undecided, since the lowest states are too close to rank with confidence.", "The gap depends on the order: in r²SCAN+U and on the same k-points, another state, with opposed spins and no net moment, has a gap that is 0.09 eV wider."]}, "run_times": {"this_property": ["r²SCAN+U relaxation in a fixed cell, 5 runs (8 atoms, 576 k-points, spin-polarised): from 9 s (1 step) to 16 s (4 steps) on 16 vCPUs (AMD EPYC), summing to 63 s.", "r²SCAN+U single point with band energies, 3 runs (8 atoms, 576 k-points, bands at 52 k-points, spin-polarised): 22 to 27 s each on 4 vCPUs (AMD EPYC), summing to 76 s.", "Together these used 22 vCPU-minutes."]}}